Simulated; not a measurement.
{"formula": "HfZr3Pd4", "space_group": "Pm", "property": "electric field gradients and quadrupole couplings", "method": {"name": "r²SCAN", "program": "our DFT code", "known_error": "In our tests on 74 crystals, 83 quadrupole couplings of various elements lay typically 10% from the measured ones, and within 25% four times in five, though small ones can be far off."}, "notes": ["The gradients are for atoms at rest. Vzz is the tensor's principal value of largest size. A coupling is the size of eQVzz/h, for the isotope's tabulated quadrupole moment Q (Stone, IAEA, INDC(NDS)-0833, 2021). A site's number counts its element's sites in the structure's order.", "Spin–orbit coupling is left out, which can move the gradients at and beside Hf. In our tests it moved some heavy elements' by next to nothing, and Bi's in Bi₂Se₃ by over half."], "caution": "Some of these results are doubtful; see the notes after them.", "values": {"sites": {"Hf": {"Vzz_1e21_V_per_m2": 13.2, "asymmetry": 0.84, "Vzz_axis": "at 30° to its shortest bond (to Pd)", "isotope": "177Hf", "quadrupole_coupling_size_MHz": 1072, "highest_NQR_line_MHz": 212}, "Zr1": {"Vzz_1e21_V_per_m2": 6.81, "asymmetry": 0.89, "isotope": "91Zr", "quadrupole_coupling_size_MHz": 29.0, "highest_NQR_line_MHz": 7.79}, "Zr2": {"Vzz_1e21_V_per_m2": 7.12, "asymmetry": 0.68, "isotope": "91Zr", "quadrupole_coupling_size_MHz": 30.3, "highest_NQR_line_MHz": 8.45}, "Zr3": {"Vzz_1e21_V_per_m2": 5.54, "asymmetry": 0.8, "isotope": "91Zr", "quadrupole_coupling_size_MHz": 23.6, "highest_NQR_line_MHz": 6.44}, "Pd1": {"Vzz_1e21_V_per_m2": 9.01, "asymmetry": 0.1, "isotope": "105Pd", "quadrupole_coupling_size_MHz": 144, "highest_NQR_line_MHz": 43.0}, "Pd2": {"Vzz_1e21_V_per_m2": 7.44, "asymmetry": 0.32, "isotope": "105Pd", "quadrupole_coupling_size_MHz": 119, "highest_NQR_line_MHz": 34.9}, "Pd3": {"Vzz_1e21_V_per_m2": 7.29, "asymmetry": 0.52, "isotope": "105Pd", "quadrupole_coupling_size_MHz": 116, "highest_NQR_line_MHz": 33.3}, "Pd4": {"Vzz_1e21_V_per_m2": 8.06, "asymmetry": 0.07, "isotope": "105Pd", "quadrupole_coupling_size_MHz": 129, "highest_NQR_line_MHz": 38.5}}}, "structure": {"cell": {"a": 5.404, "b": 4.419, "c": 6.327, "beta": 91.23}, "sites": [["Hf", "1a", 0, 0, 0], ["Zr", "1a", 0.2088, 0, 0.4975], ["Zr", "1b", 0.5057, 0.5, 0.8549], ["Zr", "1b", 0.7137, 0.5, 0.3522], ["Pd", "1a", 0.5113, 0, 0.1316], ["Pd", "1a", 0.7017, 0, 0.6314], ["Pd", "1b", 0.014, 0.5, 0.7282], ["Pd", "1b", 0.1984, 0.5, 0.2147]], "relaxed_in": "r²SCAN", "starting_structure": "a guess, made by putting other elements into another crystal's structure, and relaxing or resizing it with learned potentials"}, "ground_state": {"method": "r²SCAN", "program": "our DFT code", "energy_above_hull_meV_per_atom": 14, "magnetic_order": "none"}, "notes_on_the_results": {"notes": ["The gradient at Pd1, Pd2, Pd3 and Pd4 is what is left of large parts that cancel. In our repeats of gradients over 0.3 × 10²¹ V/m² that passed our other checks, our DFT code's and VASP's sizes differed by over a quarter at 3 of 36 sites of Pd and 12 of 55 of Pt.", "At Zr1, Zr2, Zr3, Pd1, Pd2, Pd3 and Pd4, a coarser mesh of k-points may change the gradient by up to a quarter, or by 0.04 × 10²¹ V/m² where it is small.", "Where the asymmetry is near 1, Vzz's sign and axis say little."]}, "run_times": {"this_property": ["Our DFT code, r²SCAN single point with electric field gradients, 2 runs (8 atoms): 33 s (1,200 k-points) and 72 s (2,574 k-points) on 16 vCPUs (AMD EPYC)."]}}